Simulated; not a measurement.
{"formula": "Ga7Se10", "space_group": "R32", "property": "spin–orbit splittings at the band edges", "method": {"name": "r²SCAN with spin–orbit coupling", "program": "dft", "known_error": "In our tests on 11 semiconductors with no atom heavier than tellurium, r²SCAN's split-off energies were typically 5% under the measured ones (in Carrier and Wei, arXiv:cond-mat/0403409), while its gaps are usually too narrow, and its spin splittings have had only one test against measurement (Sakano et al., arXiv:1205.3005)."}, "notes": ["The bands, and so the gap, were made self-consistent with spin–orbit coupling, with no atom moved.", "Coordinates of k are in the reciprocal axes of the conventional cell.", "The remaining notes are on the crystal's structure and ground state.", "The gap in r²SCAN+rVV10 is typically 20 to 30% too narrow, by our tests."], "structure": {"cell": {"a": 13.298, "c": 16.694}, "sites": [["Ga", "6c", 0, 0, 0.0733], ["Ga", "18f", 0.0047, 0.4179, 0.7494], ["Ga", "18f", 0.0794, 0.1938, 0.2713], ["Se", "6c", 0, 0, 0.3306], ["Se", "9d", 0.5861, 0, 0], ["Se", "9e", 0.1749, 0, 0.5], ["Se", "18f", 0.0311, 0.465, 0.393], ["Se", "18f", 0.0557, 0.8648, 0.1311]], "relaxed_in": "r²SCAN+rVV10", "starting_structure": "a guess, made by putting other elements into another crystal's structure, and relaxing or resizing it with learned potentials"}, "values": {"r²SCAN_gap_without_the_coupling_eV": 2.04, "r²SCAN_gap_with_the_coupling_eV": 2.02, "valence_top_at": "near k = (0.33, 0.08, 0)", "conduction_bottom_at": "Γ", "valence_spin_splitting_meV": 19, "conduction_spin_splitting_meV": 0, "conduction_spin_splitting_coefficient_α_eV_Å": 0.1}, "ground_state": {"method": "r²SCAN+rVV10", "program": "dft", "energy_above_hull_meV_per_atom": 3, "magnetic_order": "none"}, "notes_on_the_results": {"notes": ["Without the coupling, neither edge is a threefold level that lies clear of the other bands, so no split-off energy is given.", "Spins at the valence edge: the band's two branches lie 19 meV apart. The edge is a valley away from the k-points at which time reversal makes them meet, so it has no linear coefficient. Of such points the band comes nearest to the edge at the zone-boundary point k = (0.5, 0, 0.5), 19 meV lower, near which its branches part by 2αk, with α of 0.13 eV Å along [2 1 −3] and next to nothing across it.", "Spins at the conduction edge: the band's two branches lie within 1 meV of each other. Near Γ they part by 2αk, with a linear coefficient α of 0.10 eV Å along [0 0 1] and next to nothing across it. The spins point towards the point or away from it, in a radial pattern, one way where k lies along [0 0 1] and the other way where it lies across that. Their component along any one axis makes up at most 89% of their squared length, with each direction of k weighted by its splitting squared. Rashba's pattern makes up 0% of the spins' squared length, with the same weights."]}, "run_times": {"this_property": ["r²SCAN single point (34 atoms, 3×3×3 k-mesh): 56 s on 4 vCPUs (AMD EPYC).", "r²SCAN single point (34 atoms, 54 k-points): 32 s on 16 vCPUs (AMD EPYC).", "r²SCAN single point with band energies, 2 runs (34 atoms, 3×3×3 k-mesh): 30 s (bands at 11 k-points) and 41 s (bands at 25 k-points) on 16 vCPUs (AMD EPYC).", "r²SCAN+SOC single point with band energies (34 atoms, 3×3×3 k-mesh, with a search for the band edges over many further k-points): 5.4 min on 16 vCPUs (AMD EPYC).", "Together these used 2.0 vCPU-hours."]}}